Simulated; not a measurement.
{"formula": "Ti2CoB2", "space_group": "P4/mbm", "property": "optical response and colour of a metal", "method": {"name": "r²SCAN", "program": "dft", "known_error": "In our tests on 21 metals, its reflectance near 633 nm missed the measured one by 4 percentage points in the median, but by 19 to 28 in copper, TiN and AuAl₂, and in an earlier test by 38 in VN."}, "notes": ["The spectrum is that of independent particles, without local fields or spin–orbit coupling. The free electrons' damping isn't calculated, but taken as 0.1 eV. The transitions between bands are smeared by 0.1 eV, and their lifetimes, which would smooth peaks and dips, are left out.", "A reflectance is a flat surface's at normal incidence, and the colour is that of its mirror reflection in daylight. They and ε are means over polarisations. The film is free-standing and has that mean ε, and the sunlight is AM1.5G. The sphere is far smaller than the wavelength, and a value for a range is a mean over photon energy.", "These are the figures of the magnetic order that is given, and can change much with that order. The plasma energy and colour can be far off if the moments are false.", "The lowest plasmon is taken as the first energy at which ε₁ rises through zero with an ε₂ under 2, or under 5 if that zero is sharp. The strongest peak of energy loss can lie far higher. Over 8 eV ε₁ often grazes zero, so the plasmon can be many eV wide, and another zero could have counted. Its energy hasn't been tested against measurement.", "The remaining notes are on the crystal's structure and ground state.", "r²SCAN puts the magnetic metals Cr, Fe and Co too low in energy beside many of their compounds, so one that has been made can seem unstable, most of all where that element is among its competing phases.", "r²SCAN can give a metal moments that are too large, or that the real one lacks, and can choose the wrong order."], "values": {"unscreened_plasma_energy_of_free_electrons_eV": 2.99, "polarisation_of_plasmon_and_onset": "none, as they are those of the mean ε", "lowest_plasmon_eV": 21.22, "interband_onset_eV": null, "reflectance_percent": {"450 nm": 53, "550 nm": 51, "633 nm": 49, "650 nm": 49}, "permittivity_at_633_nm": {"ε1": 11, "ε2": 21}, "interband_ε2": {"0.5 eV": 50, "0.75 eV": 30, "1 eV": 23, "1.25 eV": 23, "1.5 eV": 21, "2 eV": 21, "3 eV": 18, "5 eV": 11}, "colour_CIELAB": {"L*": 76, "a*": 0, "b*": -2, "C*": 2}, "sunlight_absorbed_by_an_opaque_piece_percent": 48, "daylight_through_a_10_nm_film_percent": 20, "width_of_hyperbolic_range_eV": 0.0, "absorption_of_a_small_sphere_in_water_um2_per_um3": {"400 to 700 nm": 10, "700 to 1350 nm": 4.8}, "mean_interband_ε2_from_800_to_2500_nm": 27}, "structure": {"cell": {"a": 5.728, "c": 3.169}, "sites": [["Ti", "4g", 0.18, 0.68, 0], ["Co", "2b", 0, 0, 0.5], ["B", "4h", 0.3915, 0.8915, 0.5]], "relaxed_in": "r²SCAN", "starting_structure": "a calculated one from the Alexandria database"}, "ground_state": {"method": "r²SCAN", "program": "dft", "energy_above_hull_meV_per_atom": 45, "magnetic_order": "ferromagnetic"}, "notes_on_the_results": {"notes": ["The mean ε₁ first rises through zero at 0.77 eV, but with an ε₂ of 31 that is too damped to count as a plasmon. The lowest zero that is sharp, or has little loss, is the plasmon at 21.22 eV.", "The mean ε₂ of the transitions between bands is already over 1 at 0.3 eV, the lowest energy that is looked at, so no onset is given. A clear window, in which it stays under 1 just above the plasmon, is looked for only where the plasmon lies under 5 eV.", "At 633 nm, depending on the polarisation, it reflects 50% across c and 48% along c, a contrast of 2 points.", "The absorption of a small sphere of it in water has no strong, clear peak between 0.5 and 5 eV, but rises to 50 μm² per μm³ by 5 eV. The sphere's plasmon needs ε₁ near −3.5 and a small ε₂.", "From 3.47 eV to 4.02 eV, ε₁ is negative for one polarisation and positive for another, and that is the widest of several such stretches. But to count as hyperbolic it has to be larger in size than ε₂ in both, and no such range is 0.05 eV wide. Within that stretch it comes nearest at 3.84 eV, where ε is −1.1 + 15i across c and 1.9 + 17i along c."]}, "run_times": {"this_property": ["r²SCAN single point with independent-particle optics (10 atoms, 864 k-points, 116 bands, k·p interpolation between the k-points, spin-polarised): 5.0 min on 4 vCPUs (Intel Xeon)."]}}